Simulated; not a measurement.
{"formula": "MoTeSe", "space_group": "R3m", "property": "infrared spectrum", "method": {"name": "r²SCAN+rVV10, from the harmonic vibrations at Γ and the Born charges, with the response to a field in r²SCAN", "program": "dft", "known_error": "In our tests of r²SCAN on 200 measured infrared and Raman lines of 41 crystals, half of the frequencies were within 1.6% and nine in ten within 7%, soft ones worst, but no intensity was compared with a measurement."}, "notes": ["By symmetry, the optical modes are 2A1 + 2E, seen in both Raman and infrared spectra.", "Only a few kinds of bond are examined in naming a mode's motion, so it may also stretch others.", "The lines are at their harmonic, transverse frequencies. Stability away from Γ wasn't calculated. Intensities are areas, averaged over directions and for a mole of the formula as it's written. A relative one has the largest as 100. Brackets give the direction of the field that is absorbed. Only the main shares of the kinetic energy are given.", "The values leave out spin–orbit coupling.", "The remaining notes are on the crystal's structure and ground state.", "Without spin–orbit coupling, a narrow gap in r²SCAN+rVV10 of a compound of Sb, Te, Hg or Tl can be too wide as well as too narrow."], "values": {"infrared_active_lines": 4, "strongest_line_cm-1": 263, "its_intensity_km_per_mol": 153, "total_intensity_km_per_mol": 193, "highest_polar_longitudinal_frequency_cm-1": 324, "lines": [{"frequency_cm-1": 140, "symmetry": "E (⊥ c)", "relative_intensity": 14, "raman_active": true, "kinetic_energy": "Te 50%, Se 45%"}, {"frequency_cm-1": 206, "symmetry": "A1 (∥ c)", "relative_intensity": 3, "raman_active": true, "kinetic_energy": "Te 51%, Se 43%"}, {"frequency_cm-1": 263, "symmetry": "E (⊥ c)", "relative_intensity": 100, "raman_active": true, "kinetic_energy": "Mo 64%, Se 28%", "motion": "stretches Mo–Se and Mo–Te"}, {"frequency_cm-1": 322, "symmetry": "A1 (∥ c)", "relative_intensity": 9, "raman_active": true, "kinetic_energy": "Mo 63%, Se 31%", "motion": "stretches Mo–Se and Mo–Te"}]}, "structure": {"cell": {"a": 3.426, "c": 20.419}, "sites": [["Mo", "3a", 0, 0, 0], ["Te", "3a", 0, 0, 0.2426], ["Se", "3a", 0, 0, 0.4117]], "relaxed_in": "r²SCAN+rVV10", "starting_structure": "a calculated one from the Open Quantum Materials Database"}, "ground_state": {"method": "r²SCAN+rVV10", "program": "dft", "energy_above_hull_meV_per_atom": 27, "magnetic_order": "none"}, "notes_on_the_results": {"notes": ["The Born charges, as means over directions and each element's atoms, are −1.97 for Mo, 1.43 for Te and 0.54 for Se. A line's dipole needn't follow from the mean Born charges, since their principal values run from −2.41 to −1.10 for Mo and from 0.88 to 1.70 for Te."]}, "run_times": {"this_property": ["r²SCAN+rVV10 finite-difference Γ-point phonons with their ground state (3 atoms, 432 k-points): 16 s on 16 vCPUs (Intel Xeon).", "r²SCAN DFPT permittivity and Born charges with their ground state (3 atoms, 432 k-points, further k-points of its own for the field's response): 39 s on 4 vCPUs (Intel Xeon).", "Together these used 6.9 vCPU-minutes."]}}